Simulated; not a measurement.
{"formula": "C4H14Br2N2NiO6", "space_group": "P2_1/c", "property": "band gap and magnetic moments under pressure", "method": {"name": "r²SCAN+U+rVV10 (U = 2.4 eV on Ni), from cells of slightly less and more volume with the shape and atoms relaxed, at 0 K", "program": "dft", "known_error": "In our tests of r²SCAN on nine mostly stiff crystals without moments, the gap's dE/d ln V was on average 1.0 eV from the measured one and its dE/dP 7 meV per GPa, though a soft crystal's error per GPa can be many times that, and those tests say nothing of a magnet's slopes."}, "notes": ["Its molecules, chains or layers are only weakly bound to one another, so the modulus, and any slope per GPa, is rough.", "The remaining notes are on the crystal's structure and ground state.", "In our tests on oxides of divalent Mn or Ni, the gap in r²SCAN with a U was mostly too narrow, by up to 1.8 eV.", "r²SCAN+U+rVV10 can choose the wrong magnetic order, or give one to a crystal that really has none."], "caution": "Some of these results are doubtful; see the notes after them.", "values": {"gap_slope_with_pressure_meV_per_GPa": 20.7, "gap_slope_with_log_volume_eV": -0.54, "least_direct_gap_slope_with_log_volume_eV": null, "log_moment_slope_with_log_volume": -0.02, "hydrostatic_bulk_modulus_GPa": 26.1}, "structure": {"cell": {"a": 11.769, "b": 5.859, "c": 8.673, "beta": 111.3}, "sites": [["N", "4e", 0.3674, 0.2148, 0.9547], ["H", "4e", 0.0701, 0.6691, 0.1866], ["H", "4e", 0.1854, 0.7175, 0.1335], ["H", "4e", 0.2597, 0.1823, 0.7033], ["H", "4e", 0.2758, 0.0359, 0.2805], ["H", "4e", 0.3523, 0.0595, 1.0005], ["H", "4e", 0.3854, 0.1634, 0.5471], ["H", "4e", 0.4446, 0.205, 0.9247], ["Ni", "2a", 0, 0, 0], ["C", "4e", 0.1421, 0.2545, 0.8328], ["C", "4e", 0.262, 0.2127, 0.308], ["O", "4e", 0.0485, 0.1534, 0.2312], ["O", "4e", 0.0969, 0.7091, 0.0952], ["O", "4e", 0.1453, 0.1296, 0.9523], ["Br", "4e", 0.389, 0.7006, 0.158]], "relaxed_in": "r²SCAN+U+rVV10 (U = 2.4 eV on Ni)", "starting_structure": "a measured one from the Crystallography Open Database"}, "ground_state": {"method": "r²SCAN+U+rVV10", "program": "dft", "energy_above_hull_meV_per_atom": 84, "band_gap_eV": 4.63, "magnetic_order": "ferromagnetic", "kind_of_order_is_decided_in_this_method": false}, "notes_on_the_results": {"notes": ["With 2% less and more volume (steps of 0.02 in ln V), and the shape and atoms relaxed, in the same magnetic order, the pressure changes by +0.55 and −0.49 GPa, which is a bulk modulus of 26.1 GPa. Each 1% of volume changes a by 0.18%, b by 0.55% and c by 0.29%, and the angles too.", "The r²SCAN+U+rVV10 gap changes by +8 meV when squeezed and by −13 meV when stretched, so dE/d ln V is −0.54 eV and dE/dP is 20.7 meV per GPa. The two sides differ, so that slope is rough.", "The least direct gap changes by +58 meV when squeezed and by −70 meV when stretched. Those make no single slope. The squeezed side alone gives a dE/d ln V of −2.91 eV and the stretched side −3.48, and neither counts as a result.", "The integral of the spin density's size, which is 0.07 μB per atom, changes by +0.04% when squeezed and by −0.04% when stretched, so d ln m/d ln V is −0.02. The net moment doesn't change.", "A slope of under 1 eV in the volume is within the method's error, so even its sign is unsure.", "The remaining notes are on the crystal's structure and ground state.", "The magnetic order is undecided, since the lowest states are too close to rank with confidence."]}, "run_times": {"this_property": ["r²SCAN+U+rVV10 relaxation in a fixed cell, 7 runs (58 atoms, 80 k-points, spin-polarised): from 60 s (1 step) to 4.3 min (9 steps) on 16 vCPUs (Intel Xeon), summing to 19 min.", "r²SCAN+U+rVV10 single point with band energies, 3 runs (58 atoms, 80 k-points, spin-polarised): from 41 s (bands at 36 k-points) to 3.6 min (bands at 35 k-points) on 16 vCPUs (Intel Xeon), summing to 5.3 min.", "Together these used 6.6 vCPU-hours."]}}